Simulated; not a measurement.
{"formula": "HoB6", "space_group": "Pm-3m", "property": "optical response and colour of a metal", "method": {"name": "r²SCAN", "program": "our DFT code", "known_error": "In our tests on 21 metals, its reflectance near 633 nm missed the measured one by 4 percentage points in the median, but by 19 to 28 in copper, TiN and AuAl₂, and in an earlier test by 38 in VN."}, "notes": ["The spectrum is that of independent particles, without local fields or spin–orbit coupling. The free electrons' damping isn't calculated, but taken as 0.1 eV. The transitions between bands are smeared by 0.1 eV, and their lifetimes, which would smooth peaks and dips, are left out.", "A reflectance is a flat surface's at normal incidence, and the colour is that of its mirror reflection in daylight. They and ε are means over polarisations. The film is free-standing and has that mean ε, and the sunlight is AM1.5G. The sphere is far smaller than the wavelength, and a value for a range is a mean over photon energy. The dip is the lowest clear local minimum from 390 to 750 nm, and its place is only rough.", "The 4f electrons of Ho are held in the core, so every transition from or to them is missing.", "The lowest plasmon is taken as the first energy at which ε₁ rises through zero with an ε₂ under 2, or under 5 if that zero is sharp. The strongest peak of energy loss can lie far higher.", "The remaining notes are on the crystal's structure and ground state.", "Ho is calculated as trivalent, with its 4f electrons held in the core, so their moment and levels are left out. Its PAW file is pslibrary's, regenerated with an added f projector that was set by agreement with VASP."], "structure": {"cell": {"a": 4.077}, "sites": [["Ho", "1a", 0, 0, 0], ["B", "6f", 0.1986, 0.5, 0.5]], "relaxed_in": "r²SCAN", "starting_structure": "a calculated one from the Materials Project"}, "values": {"unscreened_plasma_energy_of_free_electrons_eV": 5.97, "lowest_plasmon_eV": 1.95, "interband_onset_eV": null, "width_of_clear_window_above_plasmon_eV": 0.26, "reflectance_percent": {"450 nm": 25, "550 nm": 13, "633 nm": 15, "650 nm": 36}, "permittivity_at_633_nm": {"ε1": 0.08, "ε2": 0.94}, "dip_in_reflectance": {"wavelength_nm": 610, "reflectance_percent": 4}, "interband_ε2": {"0.5 eV": 7.1, "0.75 eV": 2.1, "1 eV": 0.86, "1.25 eV": 0.5, "1.5 eV": 0.46, "2 eV": 0.48, "3 eV": 5.6, "5 eV": 8.7}, "colour_CIELAB": {"L*": 43, "a*": 4, "b*": -24, "C*": 24}, "sunlight_absorbed_by_an_opaque_piece_percent": 40, "daylight_through_a_10_nm_film_percent": 82, "absorption_of_a_small_sphere_in_water_um2_per_um3": {"400 to 700 nm": 13, "700 to 1350 nm": 24}, "mean_interband_ε2_from_800_to_2500_nm": 1.6}, "ground_state": {"method": "r²SCAN", "program": "our DFT code", "energy_above_hull_meV_per_atom": 40, "magnetic_order_without_4f_moments": "none"}, "notes_on_the_results": {"notes": ["With the transitions between bands, the lowest plasmon lies at 1.95 eV, where the mean ε₁ rises through zero and ε₂, with the free electrons' part, is 0.94.", "Up to 8 eV, the mean ε₂ of the transitions between bands has local peaks of 11 at 3.5 eV and 9.4 at 6.3 eV. It is already over 1 at 0.3 eV, the lowest energy that is looked at, so no onset is given. But it falls under 1 higher up. Counting only energies below 5 eV, it stays there longest from 0.96 eV, and that stretch ends at 2.21 eV. It stays under 1 from the plasmon up to 2.21 eV, which is a clear window of 0.26 eV.", "Between 0.5 and 5 eV, a small sphere of it in water absorbs with its most prominent peak at 1.73 eV, where its cross-section for each volume is 159 μm² per μm³ and ε is −3.5 + 1.2i. The sphere's plasmon needs ε₁ near −3.5 and a small ε₂."]}, "run_times": {"this_property": ["Our DFT code, r²SCAN single point with independent-particle optics (7 atoms, 864 k-points, 29 empty bands): 81 s on 4 vCPUs (AMD EPYC)."]}}